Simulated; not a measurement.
{"formula": "MoTe2", "space_group": "P6_3mc", "property": "band gap", "method": {"name": "HSE06, without phonons or spin–orbit coupling, but for the values that name the coupling", "program": "dft", "known_error": "In our tests on 150 semiconductors to which it gave 1 to 4 eV, HSE06 missed the measured gap by 0.3 eV on average, and was up to about 1 eV too narrow in ionic ones."}, "notes": ["HSE06's band edges were sought on its k-mesh, at points where the ground state's bands lie at or near their edges, and where its own levels pointed to a narrower gap. So a place that symmetry doesn't fix is usually taken from those bands, and is only rough.", "The change that spin–orbit coupling makes to the gap is from HSE06 made self-consistent with it.", "In our tests on 16 gaps under 4 eV, HSE06 with the coupling was 0.2 eV narrower than measured on average, and it can be 1 eV narrower in an ionic crystal.", "Coordinates of k are in the reciprocal axes of the conventional cell."], "structure": {"cell": {"a": 3.547, "c": 28.716}, "sites": [["Mo", "2b", "1/3", "2/3", 0], ["Mo", "2b", "1/3", "2/3", 0.2523], ["Te", "2a", 0, 0, 0.0624], ["Te", "2a", 0, 0, 0.4376], ["Te", "2b", "1/3", "2/3", 0.6899], ["Te", "2b", "1/3", "2/3", 0.8147]], "relaxed_in": "r²SCAN+rVV10", "starting_structure": "a calculated one from the Open Quantum Materials Database"}, "values": {"band_gap_eV": 1.29, "gap_type": "indirect", "valence_top_at": "Γ", "conduction_bottom_at": "near k = (0.21, 0.19, 0)", "least_direct_gap_eV": 1.43, "least_direct_gap_at": "K", "band_gap_with_spin_orbit_eV": 1.21, "gap_type_with_spin_orbit": "direct, or nearly so", "least_direct_gap_with_spin_orbit_eV": 1.21}, "measured": ["Measured on MoTe2 (2H, P63/mmc): band gap 1.0 eV.", "Measured on Te2Mo (P63/mmc): band gap 0.94 eV (room-temperature photoluminescence).", "Measured on MoTe2 (2H, P63/mmc): band gap 0.88 eV (300 K, infrared measurement at ambient conditions).", "Measured on MoTe2 (P63/mmc): smallest direct gap 1.06 eV (spectroscopic ellipsometry).", "Measured on MoTe2 (P63/mmc): smallest direct gap 1.06 eV (roughly, as the A exciton's energy, at an unstated temperature, by spectroscopic ellipsometry, on exfoliated multilayer flakes)."], "ground_state": {"method": "r²SCAN+rVV10", "program": "dft", "energy_above_hull_meV_per_atom": 8, "band_gap_eV": 0.96, "band_gap_with_spin_orbit_eV": 0.94, "magnetic_order": "none"}, "notes_on_the_results": {"notes": ["The remaining notes are on the crystal's structure and ground state.", "The crystal lies 8 meV per atom above another structure of this formula, a measured one (COD 9009147) in space group P6_3/mmc."]}, "run_times": {"this_property": ["HSE06 single point with band energies, 2 runs (12 atoms): 31 s (25 k-points, bands at 2 k-points) and 86 s (64 k-points, bands at 5 k-points) on 16 vCPUs (AMD EPYC).", "HSE06+SOC single point with band energies (12 atoms, 25 k-points, bands at 2 k-points): 3.2 min on 32 vCPUs (AMD EPYC).", "Together these used 2.2 vCPU-hours."]}}